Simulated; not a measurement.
{"formula": "MnCu7", "space_group": "Fm-3m", "property": "vacancy", "of": {"defect": "Cu vacancy", "site": ["Cu", "24d", 0, 0.25, 0.25], "charge": 0}, "method": {"name": "r²SCAN supercell, relaxed in a fixed cell", "program": "dft", "known_error": "In 25 pure metals the vacancy's energy was 0.3 eV from the measured one on average and up to 1.1 eV off; no alloy or metallic compound was checked, and of magnetic compounds only two oxides, whose O vacancies were 0.3 and 0.9 eV too high."}, "notes": ["It is in an antiferromagnetic supercell of 64 atoms that repeats every 10.2 Å.", "An element's sites are numbered in the order in which the structure lists them.", "The remaining notes are on the crystal's structure and ground state.", "r²SCAN can give a metal moments that are too large, or that the real one lacks, and can choose the wrong order."], "caution": "Some of these results are doubtful; see the notes after them.", "values": {"formation_energy_with_its_atom_put_in_its_element_eV": 1.13, "the_same_with_no_atom_moved_eV": 1.2, "element_as": "fcc Cu (space group Fm-3m)", "change_of_net_moment_muB": 0.2}, "structure": {"cell": {"a": 7.248}, "sites": [["Mn", "4a", 0, 0, 0], ["Cu", "4b", 0.5, 0.5, 0.5], ["Cu", "24d", 0, 0.25, 0.25]], "relaxed_in": "r²SCAN", "starting_structure": "an ordered model of a disordered alloy, made by putting other elements into a structure from the Materials Project or the Crystallography Open Database and relaxing it with the learned potential PET-OMat"}, "ground_state": {"method": "r²SCAN", "program": "dft", "energy_above_hull_meV_per_atom": 37, "magnetic_order": "antiferromagnetic"}, "notes_on_the_results": {"notes": ["Of the sites that DFT relaxed, the cheapest is Cu2.", "Relaxing moves the nearest atoms: 2 Mn by 0.12 Å inwards on average; 10 Cu by under 0.01 Å on average.", "A learned potential (PET-OMat) gave DFT its first guesses, and found no other low minimum by pushing the atoms around this vacancy. Also relaxed: another Cu2, 0.03 eV higher (its largest move is Mn's 0.11 Å); Cu1, 0.17 eV higher (its largest move is Cu's 0.03 Å). Part of that comparison is only on the relaxation's coarser k-points.", "The crystal lies above a mixture that has elemental Cu, so Cu's chemical potential in it may be above the element's, which would raise the energy by as much.", "The remaining notes are on the crystal's structure and ground state.", "In its magnetic order, a distortion strains the crystal by up to 0.5%, which is averaged out in the structure that is given."]}, "run_times": {"this_property": ["The learned potential PET-OMat, relaxations of a supercell with a vacancy (63 atoms, 3 defect positions): 44 s on 16 vCPUs (AMD EPYC).", "r²SCAN relaxation in a fixed cell, 4 runs (3×3×3 k-mesh, spin-polarised, 4 steps): from 72 s (64 atoms) to 3.9 min (63 atoms) on 16 vCPUs (AMD EPYC), summing to 8.1 min.", "r²SCAN single point, 5 runs (spin-polarised): from 27 s (16 atoms, 800 k-points) to 4.4 min (63 atoms, 200 k-points) on 16 vCPUs (AMD EPYC), summing to 9.4 min.", "r²SCAN single point (16 atoms, 108 k-points, spin-polarised): 19 s on 4 vCPUs (AMD EPYC).", "r²SCAN single point (63 atoms, 200 k-points, spin-polarised): 6.5 min on 32 vCPUs (AMD EPYC).", "Together these used 8.4 vCPU-hours.", "Its runs, timed or not, include those on the perfect crystal, but not any shared ones behind its element's energy."]}}